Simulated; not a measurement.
{"formula": "La2MgGa", "space_group": "P4/mmm", "property": "magnetic moments under pressure", "method": {"name": "r²SCAN, from cells of slightly less and more volume with the shape and atoms relaxed, at 0 K", "program": "dft", "known_error": "In our tests of r²SCAN on three strongly magnetic metals, the net moment's fall with pressure was within 12% of the measured one in two of them, but three times too small in YFe₂, and in 29 crystals whose d ln m/d ln V was 1 or more, another meta-GGA found no magnetic order in half, and typically differed by a factor of two in the rest."}, "caution": "The crystal's structure or ground state is in some doubt; see the notes after the results.", "structure": {"cell": {"a": 3.842, "c": 7.897}, "sites": [["La", "2g", 0, 0, 0.273], ["Mg", "1c", 0.5, 0.5, 0], ["Ga", "1d", 0.5, 0.5, 0.5]], "relaxed_in": "r²SCAN", "starting_structure": "a calculated one from the Alexandria database"}, "values": {"log_moment_slope_with_log_volume": -7.98, "hydrostatic_bulk_modulus_GPa": 41.4}, "ground_state": {"method": "r²SCAN", "program": "dft", "energy_above_hull_meV_per_atom": 53, "magnetic_order": "ferromagnetic", "kind_of_order_is_decided_in_this_method": false}, "notes_on_the_results": {"notes": ["With 2% less and more volume (steps of 0.02 in ln V), and the shape and atoms relaxed, in the same magnetic order, the pressure changes by +0.86 and −0.80 GPa, which is a bulk modulus of 41.4 GPa. Each 1% of volume changes a by 0.27% and c by 0.47%.", "The integral of the spin density's size, which is 0.05 μB per atom, changes by +12.53% when squeezed and by −19.41% when stretched, so d ln m/d ln V is −7.98. The net moment changes by +0.025 and −0.036 μB per formula unit.", "The remaining notes are on the crystal's structure and ground state.", "The crystal lies 53 meV per atom above another structure of this formula, one built by analogy with a form of Ba₂MgGa, in space group Cmcm.", "The magnetic order is undecided, since the lowest states are too close to rank with confidence. DFT often gives a metal weak moments that the real one lacks, so this one's may not be real."]}, "run_times": {"this_property": ["r²SCAN relaxation in a fixed cell, 7 runs (4 atoms, 1,728 k-points, spin-polarised): from 12 s (1 step) to 43 s (3 steps) on 16 vCPUs (Intel Xeon), summing to 2.8 min."]}}